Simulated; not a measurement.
{"material": "amorphous SiO₂/largely crystalline HfO₂ with an oxide layer of 75% P and 25% Ti", "family": "dipole layers between amorphous silica and largely crystalline hafnia", "design": {"dopant": "P", "codopant": "Ti", "share": 25}, "added_cations_1e14_per_cm2": {"P": 5.44, "Ti": 1.81}, "method": "Learned potentials made this structure. NEP89 quenched the two films, and PET-MAD relaxed them, and then, with every mass set to 25 u, melted the middle of the stack at 5000 K, held it at 3200 K for 4.5 ps, cooled it to 1400 K in 9 ps and then to 100 K, and relaxed it. r²SCAN at 500 eV (PAW, Γ point, dipole correction) then relaxed it for up to 12 steps, towards 0.12 eV/Å. Atoms tagged 0 stayed where the potentials put them, and those tagged 2 moved as one body. The undoped stacks' and crystalline oxides' values were calculated beforehand in the DFT code, with the same PAW files. A threshold shift is the vacuum step of a blank, which is the same stack with a layer of HfO₂, less this stack's. Each film's order is measured by the strongest Bragg peak of its outermost 12 cations, which is 1 in a perfect crystal. With only that many atoms, even a glass has a sizeable peak by chance. They are mostly atoms that are held during the melt, so either film can be less ordered nearer the layer. A cell counts only if a chain of bonds to oxygen joins the silica to the hafnia. By our own rule, a bond is within 1.25 times the sum of two covalent radii, or 3.1 Å for Ag, Cd, Hg, Tl, Pb, Bi and Po. This test wasn't applied to the blank's cells, or to those of the check against measurements. In trials with P alone, no chain of bonds joined the silica to the hafnia in 3 of 16 cells. The shift of such a cell is that of two separate faces with the oxide between them, and not of a bonded gate stack.", "check_against_measurements": "This method missed its check: for six elements, differences between mean shifts were 0.32 V off, where 0.25 was allowed and predicting no change gives 0.44. That supports a large change's direction, and not its size. The other quantities are unchecked. No measured shift was compared for P. Measured with Ti alone, in other stacks: about +0.25 V for 1 nm of its oxide (Maeng et al., Applied Physics Letters 96, 082905, 2010).", "limits": "There is no silicon channel, gate metal or fixed charge, and the layer was put at the interface by hand. The potentials have no explicit long-range electrostatics. PET-MAD's energies favour large dipoles more than r²SCAN's do, so it probably exaggerates differences between layers. The slab's free faces can set its gap. The melt's height is fixed by an assumed volume for each oxide, which the added thickness mostly repeats.", "zero_of_the_shifts": "The blank only adds HfO₂ to HfO₂, which should shift nothing, yet its vacuum step lies 0.26 ± 0.05 V from that of the stack with no layer, for an unknown cause. So the zero of these shifts is unsure by about that much, and those from the blank were mostly more negative than the measured ones.", "threshold_shift_of_all_cells_V": {"mean": -0.419, "standard_error": 0.09, "cells": 112, "mean_from_the_stack_with_no_layer": -0.178}, "r2SCAN": {"vacuum_step_hafnia_less_silica_eV": -0.976, "slab_gap_eV": 2.909, "highest_filled_state_shares": {"Si": 0.0, "O": 0.95, "Hf": 0.05, "P": 0.0, "Ti": 0.0}, "lowest_empty_state_shares": {"Si": 0.0, "O": 0.22, "Hf": 0.03, "P": 0.01, "Ti": 0.74}, "threshold_shift_V": -0.957, "largest_force_left_eV_per_angstrom": 0.029, "dopants": {"P": {"effective_coordination_number": 3.91, "oxygen_bond_angstrom": 1.535, "share_of_its_oxygens_on_Si": 0.09, "share_of_its_oxygens_on_Hf": 0.61}, "Ti": {"effective_coordination_number": 3.87, "oxygen_bond_angstrom": 1.818, "share_of_its_oxygens_on_Si": 0.12, "share_of_its_oxygens_on_Hf": 0.38}}, "strongest_Bragg_peak_of_the_outermost": {"Hf": 1.0, "Si": 0.67}, "fewest_bonds_to_cut_to_part_the_films": 2, "Si_O_Si_bridges": 45, "oxygens_on_one_Si": 5, "O_O_bonds": 0}, "structure_from_the_learned_potentials": {"cell_angstrom": [10.5, 10.5, 30.0], "elements": "Si O O O O Si Si O O O Si O Si O O Si Si O Si Si O O O O O O O Si O O Si O O O O O O O Si O Si Si O O Si O Si O O O O Si O O O O Si O O O Si O O Si O O Si O O Si Si Si O Hf Hf O O O O O O O O Hf O Hf O O O O O Hf O Hf O Hf O O O O O Hf Hf O O Hf Hf O O O O O Hf Hf O O O O Hf Hf O O O O Hf Hf O O O O Hf Hf O O Hf Hf O Hf Hf O O O Hf O O O P P O O O P P O Ti O O O O O O O O Ti O O P O O P O", "tags": "000001011011011100101010101100101100001101100101011011011110000110100100221222121111112221212121122121112212111222111122122112111222222112212211111111111111111111111111111", "positions_angstrom": [[2.89, 8.423, 5.795], [7.888, 6.806, 6.144], [8.286, 2.009, 7.122], [9.665, 8.575, 5.647], [4.387, 8.602, 5.22], [9.167, 1.59, 12.533], [6.776, 9.222, 8.677], [4.101, 3.233, 9.844], [0.536, 4.742, 13.139], [8.072, 8.752, 7.813], [10.244, 8.555, 11.234], [10.331, 5.063, 10.605], [1.938, 3.24, 6.862], [7.339, 10.454, 9.567], [1.215, 6.054, 15.364], [9.326, 6.082, 9.856], [1.843, 8.073, 8.336], [3.144, 2.26, 6.383], [7.748, 7.104, 12.134], [1.388, 6.0, 6.337], [6.279, 2.123, 10.52], [4.971, 0.527, 5.63], [1.106, 8.349, 12.107], [1.742, 9.541, 5.438], [7.98, 6.214, 10.795], [8.966, 5.626, 8.332], [10.064, 7.544, 9.956], [1.117, 4.627, 14.664], [0.643, 9.047, 7.795], [0.4, 2.81, 6.558], [0.336, 1.018, 10.127], [2.182, 4.626, 6.099], [3.894, 8.172, 11.717], [9.399, 1.938, 13.99], [7.006, 9.18, 5.385], [5.868, 2.868, 6.074], [1.496, 6.551, 7.869], [10.315, 5.756, 6.04], [2.395, 7.702, 11.353], [5.948, 8.264, 9.728], [8.16, 8.385, 6.219], [6.74, 0.647, 10.913], [7.867, 0.766, 12.07], [10.125, 0.452, 6.168], [8.85, 5.644, 6.708], [1.927, 1.381, 10.044], [0.329, 9.528, 6.257], [2.257, 8.251, 9.839], [4.987, 1.571, 8.134], [10.072, 1.96, 11.254], [2.169, 6.123, 11.472], [9.874, 1.693, 7.139], [10.369, 10.05, 10.634], [5.488, 10.245, 11.398], [2.157, 7.042, 5.36], [6.378, 7.94, 12.226], [5.355, 8.634, 11.208], [1.92, 3.634, 11.16], [8.97, 8.208, 12.196], [5.635, 9.435, 7.55], [4.702, 1.822, 6.541], [6.578, 3.609, 8.436], [3.113, 8.473, 7.412], [1.094, 4.915, 11.627], [3.735, 8.111, 15.166], [1.97, 3.516, 8.447], [2.511, 2.917, 9.865], [10.328, 1.296, 8.624], [8.047, 4.34, 6.244], [5.484, 2.679, 9.233], [7.188, 3.207, 6.966], [5.518, 9.542, 5.937], [3.54, 2.12, 22.952], [0.039, 0.649, 24.345], [10.362, 6.976, 16.552], [7.035, 2.119, 22.957], [5.284, 4.606, 24.722], [5.29, 7.048, 24.773], [4.661, 6.844, 17.668], [5.291, 9.856, 24.718], [3.903, 1.027, 19.383], [9.023, 6.896, 15.081], [9.233, 0.612, 20.6], [5.236, 7.593, 19.615], [1.889, 8.73, 21.16], [7.223, 4.433, 20.637], [0.036, 4.647, 22.765], [0.034, 7.37, 22.96], [0.044, 9.898, 22.761], [6.957, 1.155, 19.261], [1.792, 9.853, 24.716], [5.554, 5.001, 17.506], [3.536, 4.648, 22.767], [3.58, 4.475, 20.572], [0.037, 2.122, 22.959], [0.123, 2.297, 20.499], [1.815, 3.282, 21.088], [3.537, 7.368, 22.963], [8.785, 4.607, 24.721], [8.472, 5.874, 20.86], [7.041, 7.366, 22.954], [4.167, 0.857, 17.478], [8.42, 7.248, 19.467], [8.746, 8.697, 21.076], [1.791, 1.795, 24.769], [3.54, 0.649, 24.344], [3.261, 8.152, 17.147], [8.783, 7.051, 24.78], [5.84, 1.94, 17.179], [3.649, 8.76, 19.1], [8.78, 3.198, 21.053], [3.543, 9.893, 22.762], [7.038, 5.9, 24.349], [8.786, 3.237, 23.247], [6.985, 8.725, 19.336], [0.596, 8.85, 16.18], [4.59, 6.213, 20.763], [2.642, 1.046, 13.375], [7.036, 0.651, 24.348], [8.787, 8.486, 23.245], [5.35, 3.535, 21.138], [1.785, 4.603, 24.721], [8.791, 9.86, 24.713], [4.602, 5.152, 13.472], [0.137, 9.549, 20.57], [1.786, 8.484, 23.245], [0.06, 7.45, 19.85], [1.406, 0.658, 20.565], [1.652, 7.209, 17.95], [5.285, 1.8, 24.775], [5.286, 3.239, 23.247], [5.29, 8.485, 23.246], [1.781, 7.045, 24.775], [7.038, 9.896, 22.764], [0.032, 5.899, 24.35], [7.356, 10.191, 20.671], [4.866, 0.208, 14.326], [1.788, 3.237, 23.245], [3.534, 5.898, 24.352], [0.114, 2.63, 18.512], [8.785, 1.799, 24.774], [7.038, 4.644, 22.766], [3.322, 10.102, 20.66], [4.213, 4.235, 18.695], [8.834, 7.55, 17.606], [7.534, 6.12, 13.435], [0.946, 6.402, 19.122], [3.73, 1.33, 14.304], [4.585, 2.652, 13.976], [10.476, 5.571, 18.272], [7.01, 3.597, 18.573], [7.06, 2.121, 18.09], [4.138, 4.148, 14.419], [4.596, 4.304, 15.885], [5.194, 9.047, 15.067], [6.72, 7.949, 14.999], [2.326, 10.106, 17.335], [4.923, 9.596, 16.845], [0.342, 0.807, 16.408], [3.332, 1.543, 15.802], [6.991, 5.621, 15.922], [1.939, 5.74, 19.999], [0.225, 3.708, 15.698], [10.098, 2.441, 16.823], [2.584, 3.941, 14.506], [6.677, 6.037, 19.07], [0.782, 10.039, 17.13], [5.256, 9.184, 21.083], [8.304, 1.966, 17.214], [7.533, 6.618, 14.932], [0.103, 9.84, 18.468]]}, "structure_after_r2SCAN": {"cell_angstrom": [10.5, 10.5, 30.0], "elements": "Si O O O O Si Si O O O Si O Si O O Si Si O Si Si O O O O O O O Si O O Si O O O O O O O Si O Si Si O O Si O Si O O O O Si O O O O Si O O O Si O O Si O O Si O O Si Si Si O Hf Hf O O O O O O O O Hf O Hf O O O O O Hf O Hf O Hf O O O O O Hf Hf O O Hf Hf O O O O O Hf Hf O O O O Hf Hf O O O O Hf Hf O O O O Hf Hf O O Hf Hf O Hf Hf O O O Hf O O O P P O O O P P O Ti O O O O O O O O Ti O O P O O P O", "tags": "000001011011011100101010101100101100001101100101011011011110000110100100221222121111112221212121122121112212111222111122122112111222222112212211111111111111111111111111111", "positions_angstrom": [[2.89, 8.423, 5.795], [7.888, 6.806, 6.144], [8.286, 2.009, 7.122], [9.665, 8.575, 5.647], [4.387, 8.602, 5.22], [9.302, 1.606, 12.491], [6.776, 9.222, 8.677], [4.14, 3.276, 9.812], [0.964, 4.861, 13.112], [8.072, 8.752, 7.813], [10.383, 8.556, 11.173], [10.398, 5.094, 10.633], [1.938, 3.24, 6.862], [7.352, 10.471, 9.537], [2.073, 6.195, 15.129], [9.406, 6.098, 9.831], [1.843, 8.073, 8.336], [3.144, 2.26, 6.383], [7.906, 7.167, 12.091], [1.388, 6.0, 6.337], [6.279, 2.104, 10.521], [4.971, 0.527, 5.63], [1.207, 8.237, 12.075], [1.742, 9.541, 5.438], [8.059, 6.288, 10.742], [8.966, 5.626, 8.332], [10.181, 7.543, 9.897], [1.837, 4.759, 14.484], [0.643, 9.047, 7.795], [0.4, 2.81, 6.558], [0.433, 1.017, 10.081], [2.182, 4.626, 6.099], [3.995, 8.141, 11.693], [9.638, 1.905, 13.938], [7.006, 9.18, 5.385], [5.868, 2.868, 6.074], [1.496, 6.551, 7.869], [10.315, 5.756, 6.04], [2.516, 7.686, 11.275], [6.028, 8.25, 9.767], [8.16, 8.385, 6.219], [6.811, 0.654, 10.91], [7.978, 0.829, 12.021], [10.125, 0.452, 6.168], [8.85, 5.644, 6.708], [2.026, 1.35, 9.962], [0.329, 9.528, 6.257], [2.321, 8.334, 9.811], [4.987, 1.571, 8.134], [10.182, 1.964, 11.197], [2.35, 6.097, 11.21], [9.874, 1.693, 7.139], [10.549, 10.045, 10.606], [5.623, 10.21, 11.458], [2.157, 7.042, 5.36], [6.505, 7.938, 12.308], [5.466, 8.608, 11.261], [1.958, 3.583, 11.116], [9.058, 8.335, 12.081], [5.635, 9.435, 7.55], [4.702, 1.822, 6.541], [6.578, 3.609, 8.436], [3.113, 8.473, 7.412], [1.256, 4.943, 11.533], [4.722, 8.328, 14.927], [1.97, 3.516, 8.447], [2.571, 2.898, 9.824], [10.328, 1.296, 8.624], [8.047, 4.34, 6.244], [5.505, 2.672, 9.232], [7.188, 3.207, 6.966], [5.518, 9.542, 5.937], [4.482, 2.318, 22.712], [0.981, 0.847, 24.105], [11.224, 7.17, 16.27], [7.977, 2.317, 22.716], [6.226, 4.805, 24.482], [6.232, 7.246, 24.533], [5.545, 6.958, 17.467], [6.233, 10.054, 24.478], [4.77, 1.198, 19.118], [9.874, 6.856, 14.808], [10.151, 0.777, 20.343], [6.164, 7.753, 19.371], [2.828, 8.908, 20.905], [8.149, 4.613, 20.399], [0.978, 4.845, 22.525], [0.976, 7.569, 22.72], [0.986, 10.096, 22.521], [7.781, 1.3, 19.062], [2.734, 10.051, 24.476], [6.385, 5.106, 17.287], [4.479, 4.846, 22.526], [4.488, 4.653, 20.346], [0.979, 2.32, 22.719], [1.049, 2.46, 20.31], [2.742, 3.474, 20.854], [4.479, 7.566, 22.722], [9.727, 4.805, 24.48], [9.425, 6.036, 20.6], [7.984, 7.564, 22.714], [5.047, 1.002, 17.237], [9.343, 7.397, 19.209], [9.688, 8.857, 20.829], [2.733, 1.993, 24.528], [4.482, 0.847, 24.103], [4.22, 8.296, 16.906], [9.725, 7.249, 24.54], [6.71, 2.136, 16.963], [4.585, 8.947, 18.839], [9.705, 3.373, 20.817], [4.485, 10.091, 22.521], [7.98, 6.099, 24.109], [9.728, 3.435, 23.007], [7.921, 8.876, 19.097], [1.397, 9.049, 15.883], [5.5, 6.394, 20.519], [3.559, 1.152, 13.226], [7.978, 0.849, 24.108], [9.729, 8.685, 23.004], [6.271, 3.731, 20.904], [2.727, 4.801, 24.481], [9.733, 10.058, 24.473], [5.25, 5.362, 13.176], [1.069, 9.722, 20.316], [2.729, 8.682, 23.004], [0.991, 7.634, 19.56], [2.332, 0.83, 20.334], [2.555, 7.424, 17.648], [6.227, 1.998, 24.535], [6.228, 3.437, 23.007], [6.232, 8.683, 23.006], [2.723, 7.244, 24.534], [7.98, 10.095, 22.524], [0.975, 6.097, 24.11], [8.286, 10.336, 20.432], [5.805, 0.488, 14.249], [2.73, 3.435, 23.005], [4.476, 6.097, 24.112], [1.04, 2.796, 18.328], [9.727, 1.998, 24.534], [7.98, 4.842, 22.526], [4.253, 10.267, 20.42], [5.071, 4.325, 18.472], [9.68, 7.675, 17.316], [8.054, 6.195, 13.384], [1.873, 6.594, 18.817], [4.61, 1.545, 14.156], [5.39, 2.895, 13.774], [11.404, 5.756, 17.979], [7.91, 3.743, 18.364], [7.923, 2.267, 17.894], [4.844, 4.372, 14.167], [5.303, 4.598, 15.624], [6.17, 9.273, 14.875], [7.682, 8.124, 14.931], [3.237, 10.23, 17.0], [5.878, 9.742, 16.661], [1.258, 0.999, 16.164], [4.182, 1.815, 15.635], [7.847, 5.755, 15.855], [2.879, 5.93, 19.676], [0.991, 3.853, 15.555], [10.955, 2.567, 16.686], [3.29, 4.077, 14.197], [7.578, 6.18, 18.843], [1.685, 10.201, 16.846], [6.19, 9.341, 20.842], [9.183, 2.046, 17.063], [8.36, 6.727, 14.828], [1.052, 10.013, 18.207]]}, "notes_on_the_results": {"note": "This is one small cell. Its step scatters from cell to cell by 0.6 to 1.2 V, depending on the layer, so only the mean of many is a prediction. A state's shares are as the DFT code divides it among the atoms, and another division would give other shares. In 32 of the 112 cells in the mean, cutting 3 bonds or fewer would part the two films. The other 80 have a mean shift of −0.44 ± 0.11 V."}, "run_times": ["melt and quench of 2 cells with the learned potential PET-MAD, 64 runs (171 atoms): 2,286 to 6,537 s each on 4 vCPUs (AMD EPYC, Intel Xeon).", "r²SCAN relaxation, 127 runs (171 atoms): 95 to 1,172 s each on 16 vCPUs (AMD EPYC, Intel Xeon).", "HSE06 single point, 3 runs (171 atoms): 509 to 821 s each on 16 vCPUs (AMD EPYC, Intel Xeon)."]}